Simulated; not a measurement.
{"formula": "LaGaN", "space_group": "R-3m", "property": "optical response and colour of a metal", "method": {"name": "r²SCAN", "program": "dft", "known_error": "In our tests on 21 metals, its reflectance near 633 nm missed the measured one by 4 percentage points in the median, but by 19 to 28 in copper, TiN and AuAl₂, and in an earlier test by 38 in VN."}, "notes": ["The spectrum is that of independent particles, without local fields or spin–orbit coupling. The free electrons' damping isn't calculated, but taken as 0.1 eV. The transitions between bands are smeared by 0.1 eV, and their lifetimes, which would smooth peaks and dips, are left out.", "A reflectance is a flat surface's at normal incidence, and the colour is that of its mirror reflection in daylight. They and ε are means over polarisations. The film is free-standing and has that mean ε, and the sunlight is AM1.5G. The sphere is far smaller than the wavelength, and a value for a range is a mean over photon energy. The dip is the lowest clear local minimum from 390 to 750 nm, and its place is only rough.", "r²SCAN misplaces the f levels of La, so the transitions from or to them are unreliable."], "caution": "Some of these results are doubtful; see the notes after them.", "values": {"unscreened_plasma_energy_of_free_electrons_eV": null, "polarisation_of_plasmon_and_onset": "none, as they are those of the mean ε", "lowest_plasmon_eV": null, "interband_onset_eV": null, "reflectance_percent": {"450 nm": 45, "550 nm": 40, "633 nm": 37, "650 nm": 36}, "permittivity_at_633_nm": {"ε1": 13, "ε2": 7.6}, "dip_in_reflectance": {"wavelength_nm": 410, "reflectance_percent": 33}, "interband_ε2": {"0.5 eV": 9.5, "0.75 eV": 6.7, "1 eV": 6.4, "1.25 eV": 6.9, "1.5 eV": 6.6, "2 eV": 8.4, "3 eV": 8.0, "5 eV": 12}, "colour_CIELAB": {"L*": 69, "a*": -1, "b*": -3, "C*": 3}, "sunlight_absorbed_by_an_opaque_piece_percent": 63, "daylight_through_a_10_nm_film_percent": 37, "width_of_hyperbolic_range_eV": 0.0, "absorption_of_a_small_sphere_in_water_um2_per_um3": {"400 to 700 nm": 11, "700 to 1350 nm": 3.2}, "mean_interband_ε2_from_800_to_2500_nm": 7.1}, "structure": {"cell": {"a": 4.38, "c": 20.887}, "sites": [["La", "6c", 0, 0, 0.1036], ["Ga", "6c", 0, 0, 0.3183], ["N", "6c", 0, 0, 0.2198]], "relaxed_in": "r²SCAN", "starting_structure": "a guess, made by putting other elements into another crystal's structure, and relaxing or resizing it with learned potentials"}, "ground_state": {"method": "r²SCAN", "program": "dft", "energy_above_hull_meV_per_atom": 0, "magnetic_order": "none"}, "notes_on_the_results": {"notes": ["In this method it is a semimetal, whose few free carriers depend on how the Fermi level is smeared. Their plasma energy comes out about 0.9 eV (1.1 across c and 0.6 along c), which is too rough to count as a value, and the plasmon gets none either.", "Up to 8 eV, the mean ε₂ of the transitions between bands has local peaks of 12 at 2.6 eV and 13 at 4.4 eV. It is already over 1 at 0.3 eV, the lowest energy that is looked at, so no onset is given.", "At 633 nm, depending on the polarisation, it reflects 40% across c and 33% along c, a contrast of 7 points.", "Between 0.5 and 5 eV, a small sphere of it in water absorbs with its most prominent peak at 2.88 eV, where its cross-section for each volume is 25 μm² per μm³ and ε is −0.04 + 7.0i for the polarisation that absorbs most. By 5 eV that cross-section has risen further, to 46. The sphere's plasmon needs ε₁ near −3.5 and a small ε₂.", "From 6.39 eV to 7.57 eV, ε₁ is negative for one polarisation and positive for another, and that is the widest of several such stretches. But to count as hyperbolic it has to be larger in size than ε₂ in both, and no such range is 0.05 eV wide. Within that stretch it comes nearest at 6.92 eV, where ε is 0.89 + 4.5i across c and −2.4 + 4.4i along c.", "The remaining notes are on the crystal's structure and ground state.", "The ground state's bands, in r²SCAN, touch or overlap only slightly, and that functional can close a real gap."]}, "run_times": {"this_property": ["r²SCAN single point with independent-particle optics (6 atoms, 500 k-points, 58 empty bands, k·p interpolation between the k-points): 24 min on 4 vCPUs (AMD EPYC)."]}}